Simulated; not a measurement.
{"formula": "La6ZnSb2", "space_group": "P-62m", "property": "plasma frequency and Fermi velocity", "method": {"name": "r²SCAN+rVV10", "program": "The DFT code and BoltzTraP2 26.3.1", "known_error": "In our tests on 28 metals, its plasma frequencies missed the measured ones by 13% in the median and were mostly too high, most of all in the magnets Fe and FeSn, at 1.7 and 2.6 times the measured."}, "notes": ["BoltzTraP2 interpolated the bands from 405 irreducible k-points. The sums over the Fermi surface are at 300 K, without spin–orbit coupling. The plasma frequency is Drude's, unscreened. All electrons are taken to have one mean free path λ, which isn't calculated. Correlations that make electrons heavier are left out.", "These are the figures of the magnetic order that is given, and can change much with that order.", "The remaining notes are on the crystal's structure and ground state.", "r²SCAN+rVV10 can give a metal moments that are too large, or that the real one lacks, and can choose the wrong order."], "structure": {"cell": {"a": 8.646, "c": 4.518}, "sites": [["La", "3f", 0.4191, 0, 0], ["La", "3g", 0.758, 0, 0.5], ["Zn", "1a", 0, 0, 0], ["Sb", "2d", "1/3", "2/3", 0.5]], "relaxed_in": "r²SCAN+rVV10", "starting_structure": "a calculated one from the Alexandria database"}, "values": {"plasma_frequency_eV": 1.74, "rms_fermi_velocity_1e5_m_per_s": 2.61, "resistivity_times_mean_free_path_1e-16_ohm_m2": 45.7, "lowest_plasma_frequency_eV": 1.42, "highest_plasma_frequency_eV": 2.26, "resistivity_times_mean_free_path_along_best_axis_1e-16_ohm_m2": 28.8, "resistivity_times_mean_free_path_along_worst_axis_1e-16_ohm_m2": 64.5, "spin_polarisation_of_current_percent": 59}, "ground_state": {"method": "r²SCAN+rVV10", "program": "dft", "energy_above_hull_meV_per_atom": 25, "magnetic_order": "ferromagnetic"}, "notes_on_the_results": {"notes": ["The plasma frequency is 1.42 eV in the ab plane and 2.26 along c, with a root mean square of 1.74.", "The resistivity times λ is 64.5 × 10⁻¹⁶ Ω m² in the ab plane and 28.8 along c, with a harmonic mean of 45.7.", "The mean plasma frequency is 1.55 eV for the majority spin and 0.79 eV for the minority spin, which add in squares. In these sums the two spins have 0.40 and 0.15 states per eV and atom, with root-mean-square velocities of 2.73 and 2.27 × 10⁵ m/s. With one relaxation time, the current's spin polarisation is 59%, in favour of the majority spin."]}, "run_times": {"this_property": ["r²SCAN+rVV10 single point with band energies, 7 runs (9 atoms, 432 k-points, spin-polarised): from 42 s (bands at 42 k-points) to 1.7 min (bands at 320 k-points) on 16 vCPUs (AMD EPYC), summing to 9.0 min.", "BoltzTraP2, band interpolation and Boltzmann transport, 4 runs (9 atoms): from 3 s (15 bands, 42 irreducible k-points) to 5 s (15 bands, 405 irreducible k-points) on 4 vCPUs (AMD EPYC), summing to 15 s.", "Together these used 2.4 vCPU-hours."]}}